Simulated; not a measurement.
{"subject": "A step of wet etching: the B–O bond of B(OH)F–OSi(OH)₃, attacked in water by water, helped by H₃PO₄, with 3 further water molecules", "context": "The cluster is a free molecule that stands for one site of borosilicate glass, with no lattice to hold it. The etchant is met in hot phosphoric acid. Clusters and etchants are crossed systematically, so this needn't be a workable etch, and one step's rate isn't a film's etch rate.", "cluster_smiles": "O[Si](O)(O)[O:2][B:1](O)F", "etchant_smiles": "[OH2:3].OP(O)(O)=O", "numbered_atoms": "1 is the centre, 2 leaves it, and 3 or an atom like it attacks. Protons on N, O, S and halogens are free to move, so the names are of the starting forms.", "total_charge": 0, "method": {"search": "A learned potential (OrbMol-v2), with a correction for the solvent that we fitted to DFT, searched at random for the complexes, intermediates and saddles, with protons passing directly or by way of the other molecules. It kept only paths on which the named etchant breaks the named bond, though a water may bind the centre too, and which leave the cluster's other bonds whole. So an attack by another of the molecules, on another bond or on a capping group may be faster. Most of that search ran on a quicker network that we taught to copy the potential, which then refined the lowest. All structures are closed shells, so no path by way of radicals, or of the solid's own electrons and holes, was searched.", "structures_and_vibrations": "B3LYP-D4 in PySCF, in a C-PCM continuum of water with SMD's radii (but at least 2 Å for metals), then converged the lowest candidates, followed each saddle downhill to both its ends by relaxations in short steps, and gave the vibrations, by differences of its forces. Its basis is def2-SVP on H to F, and def2-TZVP on heavier atoms without the main groups' f functions, with diffuse functions on N, chalcogens and halogens. Every structure, vibration and energy here is from DFT or beyond. ", "energies": "Final energies are single points by PySCF, in the def2-TZVPD basis with density fitting, in SMD's continuum of water at 25 °C, with SMD18's radii for Br and I and at least 2 Å for each metal. Elements past Kr have def2's scalar-relativistic core potentials, and there is no other relativity, no spin–orbit coupling and no counterpoise correction. The second continuum is C-PCM, with 1.2 times the van der Waals radii (1.32 Å for H, and at least 2.4 Å for metals) and no surface tensions. The values in a vacuum are on the same structures. There most ions with two or more negative charges don't bind their last electrons, which only the basis holds in. CCSD(T) is a composite estimate of its basis limit in a vacuum, with ωB97M-V's solvation energy added: Hartree–Fock in quadruple zeta, MP2's correlation extrapolated from triple and quadruple zeta (both by PySCF), and Psi4's DLPNO-CCSD(T) less its local MP2 in triple zeta, with its normal cut-offs, but for a tight one on pairs and looser ones on triples. The bases are jun-cc-pV(n+d)Z for H, B to F and Al to Cl, cc-pwCVnZ for the d block, and aug-cc-pwCVnZ less its highest diffuse shell for the heavier p block, with core potentials from Cu on. The d block's outer cores and the heavier p block's d shells are correlated, and other cores are frozen. On 14 small reactions of ours, the local approximation was 0.014 eV (0.6% of their mean size) from canonical CCSD(T) on average, and at most 0.04 eV (3%), and bound every complex a little too weakly.", "charges_and_bond_orders": "Charges, Wiberg's bond orders (both in intrinsic atomic orbitals) and frontier levels are ωB97M-V's in SMD. Atoms are numbered by their lines in that point's own structure, and angles are in degrees.", "free_energies": "A free energy adds to each method's energy the zero-point and thermal terms of a rigid rotor and harmonic oscillator, with Grimme's free-rotor entropy for soft modes, at 1 mol/L. Each state is the lowest arrangement that was found for it, with no symmetry number or entropy of conformers, so values are for one bond. Changes of conformer and of hydrogen bonds, the moves of protons away from an intermediate's centre or within the reactants' and products' complexes, and a metal's uptake of water are all taken to be fast.", "barriers_and_rates": "The barrier is the largest rise in free energy along the path, from the separate reactants, their complex, or any intermediate that is reached before that rise's top. B3LYP-D4, with estimated thermal terms, judges which minima off the path are so reached. But where such a minimum seemed deep enough to raise the barrier, and its way in lay within about 30 kJ/mol of that top, ωB97M-V at 25 °C settles it for all methods. Every method's barrier is along the path that is lowest by ωB97M-V, which needn't be its own lowest. Rates are Eyring's, with no tunnelling or recrossing. The continuum is that of pure water at 25 °C at every temperature, which is a rough stand-in for a hot or concentrated bath, and its own entropy is counted in the energy. Bringing molecules together costs a gas's entropy here, so a barrier from the separate reactants probably grows too fast with temperature, by roughly 15 kJ/mol in 100 K, and these rates give no reliable activation energy."}, "known_errors": "These calculations missed their check against measurements, in every method. On 31 measured rates of molecules in water, ωB97M-V's barriers are 13 kJ/mol (17%) off on average, which is over a hundredfold in rate. It orders 49 of 53 clearly different pairs of molecules' rates rightly, but its differences are about as far off as the measured ones are large. Against 19 etch rates of Si, Ge and their compounds, each taken as one site's barrier, it's 27 kJ/mol (30%) off, and orders only 16 of 21 clear pairs rightly, so it doesn't predict selectivities. Its 22 activation energies are 30 kJ/mol (51%) too low on average. No molecule tested an oxidation, fluoride's attack on Si, or any bond of Si or Ge but Si–O, and nothing tested HfO₂, ZrO₂, a low-k film or any III–V compound but AlN. For four reactions of fluoroborates, ωB97M-V's barriers are 16 kJ/mol (17%) off on average. Water's own path also runs in such a bath, so a barrier above water's doesn't mean that this etchant slows the step. In our own tests, three new searches in place of the one, with an earlier and less thorough way of following them up, moved 102 barriers by 4 kJ/mol (6%) on average, 13 of them by over 10, and by at most 26. Converging and vibrating the structures again in a triple-zeta basis on every atom moved 21 smaller cases' barriers by 1.2 kJ/mol (1.4%) on average, and by at most 4. The forces leave out the grid's response. Adding it, on a finer grid, moved 34 structures' free energies by 0.3 kJ/mol on average (0.4% of a typical barrier), and by at most 3.", "separate_reactants": {"about": "The zero of every level is the cluster alone at 1 mol/L, and the etchant together with its waters at 1 mol/L, each in the continuum.", "cluster": {"centre": "B2", "centre's_charge": 1.08, "centre's_neighbours": [{"atoms": "B2–O4", "group": "O(Si), which leaves", "length_ang": 1.362, "bond_order": 0.97, "charge": -0.88, "hydrogen_bonds_accepted": 0}, {"atoms": "B2–O1", "group": "OH", "length_ang": 1.352, "bond_order": 1.04, "charge": -0.75, "hydrogen_bonds_accepted": 0, "angle_from_the_leaving_atom": 126}, {"atoms": "B2–F3", "group": "F", "length_ang": 1.349, "bond_order": 0.84, "charge": -0.45, "hydrogen_bonds_accepted": 0, "angle_from_the_leaving_atom": 117}], "highest_filled_eV": -11.726, "lowest_empty_eV": 0.464}, "etchant_with_its_waters": {"molecules": "H₃PO₄ + 4 H₂O", "highest_filled_eV": -11.133}}, "mechanism": "associative: the centre takes a new group, and the bond breaks afterwards", "lowest_path_found": [{"point": "the reactants' complex", "molecules": "BSiH₄O₅F + H₃PO₄ + 4 H₂O", "free_energy_at_25_C_kJ_per_mol": {"ωB97M-V": 11.1, "PBE0-D3(BJ)": 2.7, "r²SCAN-D4": 1.4, "LC-ωPBE-D3(BJ)": 10.5, "ωB97M-V in C-PCM": 11.9}, "energy_without_thermal_terms_by_ωB97M-V_kJ_per_mol": -54.7, "centre": "B6", "centre's_charge": 1.06, "centre's_neighbours": [{"atoms": "B6–O5", "group": "O(Si), which leaves", "length_ang": 1.357, "bond_order": 0.99, "charge": -0.87, "hydrogen_bonds_accepted": 0}, {"atoms": "B6–O7", "group": "OH", "length_ang": 1.352, "bond_order": 1.05, "charge": -0.74, "hydrogen_bonds_accepted": 1, "angle_from_the_leaving_atom": 127}, {"atoms": "B6–F8", "group": "F", "length_ang": 1.354, "bond_order": 0.83, "charge": -0.45, "hydrogen_bonds_accepted": 0, "angle_from_the_leaving_atom": 117}]}, {"point": "saddle 1", "what": "Between the two ends of its descents, B6–O15 forms.", "unstable_mode_per_cm": "240i", "that_mode_mostly_changes": ["B6–O15"], "free_energy_at_25_C_kJ_per_mol": {"ωB97M-V": 27.5, "PBE0-D3(BJ)": 25.8, "r²SCAN-D4": 20.0, "LC-ωPBE-D3(BJ)": 29.7, "ωB97M-V in C-PCM": 32.5}, "energy_without_thermal_terms_by_ωB97M-V_kJ_per_mol": -47.2, "centre": "B6", "centre's_charge": 0.99, "centre's_neighbours": [{"atoms": "B6–O5", "group": "O(Si), which leaves", "length_ang": 1.384, "bond_order": 0.92, "charge": -0.88, "hydrogen_bonds_accepted": 0}, {"atoms": "B6–O7", "group": "OH", "length_ang": 1.383, "bond_order": 0.95, "charge": -0.76, "hydrogen_bonds_accepted": 1, "angle_from_the_leaving_atom": 122}, {"atoms": "B6–F8", "group": "F", "length_ang": 1.374, "bond_order": 0.79, "charge": -0.47, "hydrogen_bonds_accepted": 0, "angle_from_the_leaving_atom": 115}, {"atoms": "B6–O15", "group": "OH₂", "length_ang": 1.98, "bond_order": 0.28, "charge": -0.64, "hydrogen_bonds_accepted": 1, "angle_from_the_leaving_atom": 99}]}, {"point": "intermediate 1", "what": "an adduct", "molecules": "BSiH₆O₆F + H₃PO₄ + 3 H₂O", "free_energy_at_25_C_kJ_per_mol": {"ωB97M-V": 0.1, "PBE0-D3(BJ)": -6.0, "r²SCAN-D4": -9.1, "LC-ωPBE-D3(BJ)": -6.0, "ωB97M-V in C-PCM": -3.0}, "energy_without_thermal_terms_by_ωB97M-V_kJ_per_mol": -67.9, "centre": "B6", "centre's_charge": 0.97, "centre's_neighbours": [{"atoms": "B6–O5", "group": "O(Si), which leaves", "length_ang": 1.427, "bond_order": 0.82, "charge": -0.89, "hydrogen_bonds_accepted": 0}, {"atoms": "B6–O7", "group": "OH", "length_ang": 1.45, "bond_order": 0.8, "charge": -0.74, "hydrogen_bonds_accepted": 1, "angle_from_the_leaving_atom": 109}, {"atoms": "B6–F8", "group": "F", "length_ang": 1.41, "bond_order": 0.74, "charge": -0.51, "hydrogen_bonds_accepted": 0, "angle_from_the_leaving_atom": 113}, {"atoms": "B6–O17", "group": "OH₂", "length_ang": 1.552, "bond_order": 0.59, "charge": -0.63, "hydrogen_bonds_accepted": 0, "angle_from_the_leaving_atom": 111}]}, {"point": "saddle 2", "what": "Between the two ends of its descents, H31 moves from O7 to O17.", "unstable_mode_per_cm": "272i", "that_mode_mostly_changes": ["O17–H31", "O7–H31"], "free_energy_at_25_C_kJ_per_mol": {"ωB97M-V": 8.1, "PBE0-D3(BJ)": 1.4, "r²SCAN-D4": -4.9, "LC-ωPBE-D3(BJ)": 3.3, "ωB97M-V in C-PCM": 11.1}, "energy_without_thermal_terms_by_ωB97M-V_kJ_per_mol": -63.8, "note": "By ωB97M-V, with the thermal terms, it lies under a neighbouring minimum, and so is no barrier from that side.", "centre": "B6", "centre's_charge": 0.96, "centre's_neighbours": [{"atoms": "B6–O5", "group": "O(Si), which leaves", "length_ang": 1.462, "bond_order": 0.76, "charge": -0.89, "hydrogen_bonds_accepted": 1}, {"atoms": "B6–O7", "group": "OH₂", "length_ang": 1.511, "bond_order": 0.66, "charge": -0.64, "hydrogen_bonds_accepted": 0, "angle_from_the_leaving_atom": 108}, {"atoms": "B6–F8", "group": "F", "length_ang": 1.42, "bond_order": 0.73, "charge": -0.51, "hydrogen_bonds_accepted": 0, "angle_from_the_leaving_atom": 110}, {"atoms": "B6–O9", "group": "OH", "length_ang": 1.446, "bond_order": 0.82, "charge": -0.76, "hydrogen_bonds_accepted": 1, "angle_from_the_leaving_atom": 112}], "other_changing_bonds": [{"atoms": "O7–H31", "length_ang": 1.151, "bond_order": 0.47}, {"atoms": "O17–H31", "length_ang": 1.273, "bond_order": 0.36}]}, {"point": "intermediate 2", "what": "an adduct", "molecules": "BSiH₅O₆F⁻ + H₃PO₄ + H₃O⁺ + 2 H₂O", "free_energy_at_25_C_kJ_per_mol": {"ωB97M-V": 15.1, "PBE0-D3(BJ)": 8.2, "r²SCAN-D4": 2.5, "LC-ωPBE-D3(BJ)": 10.3, "ωB97M-V in C-PCM": 21.1}, "energy_without_thermal_terms_by_ωB97M-V_kJ_per_mol": -63.5, "centre": "B6", "centre's_charge": 0.95, "centre's_neighbours": [{"atoms": "B6–O5", "group": "O(Si), which leaves", "length_ang": 1.479, "bond_order": 0.72, "charge": -0.89, "hydrogen_bonds_accepted": 1}, {"atoms": "B6–O7", "group": "OH", "length_ang": 1.471, "bond_order": 0.75, "charge": -0.73, "hydrogen_bonds_accepted": 1, "angle_from_the_leaving_atom": 108}, {"atoms": "B6–F8", "group": "F", "length_ang": 1.433, "bond_order": 0.71, "charge": -0.52, "hydrogen_bonds_accepted": 0, "angle_from_the_leaving_atom": 109}, {"atoms": "B6–O9", "group": "OH", "length_ang": 1.459, "bond_order": 0.79, "charge": -0.76, "hydrogen_bonds_accepted": 1, "angle_from_the_leaving_atom": 111}]}, {"point": "saddle 3", "what": "Between the two ends of its descents, H26 moves from O13 to O5.", "unstable_mode_per_cm": "257i", "that_mode_mostly_changes": ["O13–H26", "O5–H26"], "free_energy_at_25_C_kJ_per_mol": {"ωB97M-V": 35.8, "PBE0-D3(BJ)": 23.9, "r²SCAN-D4": 18.6, "LC-ωPBE-D3(BJ)": 27.3, "ωB97M-V in C-PCM": 45.8}, "energy_without_thermal_terms_by_ωB97M-V_kJ_per_mol": -32.0, "centre": "B6", "centre's_charge": 0.96, "centre's_neighbours": [{"atoms": "B6–O5", "group": "OH(Si), which leaves", "length_ang": 1.581, "bond_order": 0.57, "charge": -0.82, "hydrogen_bonds_accepted": 0}, {"atoms": "B6–O7", "group": "OH", "length_ang": 1.431, "bond_order": 0.84, "charge": -0.78, "hydrogen_bonds_accepted": 1, "angle_from_the_leaving_atom": 110}, {"atoms": "B6–F8", "group": "F", "length_ang": 1.42, "bond_order": 0.72, "charge": -0.51, "hydrogen_bonds_accepted": 0, "angle_from_the_leaving_atom": 104}, {"atoms": "B6–O9", "group": "OH", "length_ang": 1.438, "bond_order": 0.83, "charge": -0.75, "hydrogen_bonds_accepted": 1, "angle_from_the_leaving_atom": 108}], "other_changing_bonds": [{"atoms": "O5–H26", "length_ang": 1.136, "bond_order": 0.47}, {"atoms": "O13–H26", "length_ang": 1.282, "bond_order": 0.34}]}, {"point": "intermediate 3", "what": "an adduct", "molecules": "BSiH₆O₆F + H₃PO₄ + 3 H₂O", "free_energy_at_25_C_kJ_per_mol": {"ωB97M-V": 25.1, "PBE0-D3(BJ)": 18.8, "r²SCAN-D4": 13.0, "LC-ωPBE-D3(BJ)": 21.2, "ωB97M-V in C-PCM": 24.9}, "energy_without_thermal_terms_by_ωB97M-V_kJ_per_mol": -43.5, "centre": "B6", "centre's_charge": 0.97, "centre's_neighbours": [{"atoms": "B6–O5", "group": "OH(Si), which leaves", "length_ang": 1.577, "bond_order": 0.57, "charge": -0.79, "hydrogen_bonds_accepted": 0}, {"atoms": "B6–O7", "group": "OH", "length_ang": 1.43, "bond_order": 0.84, "charge": -0.75, "hydrogen_bonds_accepted": 1, "angle_from_the_leaving_atom": 108}, {"atoms": "B6–F8", "group": "F", "length_ang": 1.411, "bond_order": 0.74, "charge": -0.5, "hydrogen_bonds_accepted": 0, "angle_from_the_leaving_atom": 105}, {"atoms": "B6–O15", "group": "OH", "length_ang": 1.445, "bond_order": 0.8, "charge": -0.72, "hydrogen_bonds_accepted": 1, "angle_from_the_leaving_atom": 110}]}, {"point": "held point 1", "what": "No clearly lower saddle was found for this part, in which B6–O5 breaks. So B3LYP-D4 held that bond at a series of lengths, and relaxed each structure from its neighbour, starting from an arrangement that the learned potential had searched for. This is that scan's highest point.", "scan's_lengths_ang": [1.62, 1.77, 1.93, 2.1, 2.26], "scan's_B3LYP-D4_energies_above_a_minimum_with_the_bond_whole_kJ_per_mol": [7.2, 7.6, 9.2, 7.1, 3.6], "free_energy_at_25_C_kJ_per_mol": {"ωB97M-V": 37.3, "PBE0-D3(BJ)": 36.4, "r²SCAN-D4": 32.2, "LC-ωPBE-D3(BJ)": 39.8, "ωB97M-V in C-PCM": 44.1}, "energy_without_thermal_terms_by_ωB97M-V_kJ_per_mol": -34.9, "centre": "B6", "centre's_charge": 0.99, "centre's_neighbours": [{"atoms": "B6–O5", "group": "OH(Si), which leaves", "length_ang": 1.93, "bond_order": 0.3, "charge": -0.82, "hydrogen_bonds_accepted": 0}, {"atoms": "B6–O7", "group": "OH", "length_ang": 1.394, "bond_order": 0.91, "charge": -0.74, "hydrogen_bonds_accepted": 1, "angle_from_the_leaving_atom": 103}, {"atoms": "B6–F8", "group": "F", "length_ang": 1.381, "bond_order": 0.79, "charge": -0.48, "hydrogen_bonds_accepted": 0, "angle_from_the_leaving_atom": 96}, {"atoms": "B6–O15", "group": "OH", "length_ang": 1.384, "bond_order": 0.95, "charge": -0.76, "hydrogen_bonds_accepted": 0, "angle_from_the_leaving_atom": 102}]}, {"point": "the products' complex", "molecules": "SiH₄O₄ + H₃PO₄ + BH₂O₂F + 3 H₂O", "free_energy_at_25_C_kJ_per_mol": {"ωB97M-V": 17.8, "PBE0-D3(BJ)": 12.7, "r²SCAN-D4": 9.3, "LC-ωPBE-D3(BJ)": 21.0, "ωB97M-V in C-PCM": 24.0}, "energy_without_thermal_terms_by_ωB97M-V_kJ_per_mol": -53.8, "centre": "B6", "centre's_charge": 1.06, "centre's_neighbours": [{"atoms": "B6–O5", "group": "OH(Si), which leaves", "length_ang": 4.021, "bond_order": 0, "charge": -0.94, "hydrogen_bonds_accepted": 0}, {"atoms": "B6–O7", "group": "OH", "length_ang": 1.352, "bond_order": 1.04, "charge": -0.73, "hydrogen_bonds_accepted": 1}, {"atoms": "B6–F8", "group": "F", "length_ang": 1.352, "bond_order": 0.84, "charge": -0.45, "hydrogen_bonds_accepted": 0}, {"atoms": "B6–O9", "group": "OH", "length_ang": 1.361, "bond_order": 0.99, "charge": -0.72, "hydrogen_bonds_accepted": 1}]}], "barrier": {"at_25_C_kJ_per_mol": {"ωB97M-V": 46.9, "PBE0-D3(BJ)": 48.7, "r²SCAN-D4": 47.5, "LC-ωPBE-D3(BJ)": 53.0, "ωB97M-V in C-PCM": 52.8}, "range_over_the_methods_kJ_per_mol": 6.1, "that_range_as_percent_of_ωB97M-V's_barrier": 13, "by_ωB97M-V_it_runs": "from intermediate 4, a side well that is reached more easily than that top, to held point 1", "its_parts_by_ωB97M-V_kJ_per_mol": {"energy_in_a_vacuum": 54.8, "the_continuum": -6.8, "zero_point_energy": -2.1, "thermal_enthalpy": -1.5, "minus_T_times_entropy": 2.5}, "the_same_rise_by_the_structures'_B3LYP-D4_kJ_per_mol": 49.9}, "rates": [{"celsius": 25, "barrier_by_ωB97M-V_kJ_per_mol": 46.9, "log10_of_the_rate_per_second_with_1_mol_per_L_of_etchant": {"ωB97M-V": 4.6, "PBE0-D3(BJ)": 4.3, "r²SCAN-D4": 4.5, "LC-ωPBE-D3(BJ)": 3.5, "ωB97M-V in C-PCM": 3.5}, "log10_of_the_dilute_rate_constant_from_the_separate_reactants_by_ωB97M-V_L_per_mol_s": 6.3}, {"celsius": 80, "barrier_by_ωB97M-V_kJ_per_mol": 49.6, "log10_of_the_rate_per_second_with_1_mol_per_L_of_etchant": {"ωB97M-V": 5.5, "PBE0-D3(BJ)": 5.6, "r²SCAN-D4": 5.8, "LC-ωPBE-D3(BJ)": 4.9, "ωB97M-V in C-PCM": 4.1}}, {"celsius": 160, "barrier_by_ωB97M-V_kJ_per_mol": 68.7, "log10_of_the_rate_per_second_with_1_mol_per_L_of_etchant": {"ωB97M-V": 4.7, "PBE0-D3(BJ)": 4.9, "r²SCAN-D4": 5.4, "LC-ωPBE-D3(BJ)": 4.5, "ωB97M-V in C-PCM": 3.5}}], "another_path": {"mechanism": "associative: the centre takes a new group, and the bond breaks afterwards", "points": ["the reactants' complex", "saddle 1", "intermediate 1", "saddle 2", "intermediate 2", {"point": "saddle 4", "what": "Between the two ends of its descents, B6–O5 breaks and H26 moves from O13 to O5.", "unstable_mode_per_cm": "211i", "that_mode_mostly_changes": ["O5–B6"], "free_energy_at_25_C_kJ_per_mol": {"ωB97M-V": 48.7, "PBE0-D3(BJ)": 41.9, "r²SCAN-D4": 36.4, "LC-ωPBE-D3(BJ)": 49.1, "ωB97M-V in C-PCM": 54.3}, "energy_without_thermal_terms_by_ωB97M-V_kJ_per_mol": -28.8, "centre": "B6", "centre's_charge": 0.99, "centre's_neighbours": [{"atoms": "B6–O5", "group": "OH(Si), which leaves", "length_ang": 1.942, "bond_order": 0.3, "charge": -0.84, "hydrogen_bonds_accepted": 0}, {"atoms": "B6–O7", "group": "OH", "length_ang": 1.385, "bond_order": 0.94, "charge": -0.76, "hydrogen_bonds_accepted": 1, "angle_from_the_leaving_atom": 104}, {"atoms": "B6–F8", "group": "F", "length_ang": 1.377, "bond_order": 0.79, "charge": -0.47, "hydrogen_bonds_accepted": 0, "angle_from_the_leaving_atom": 96}, {"atoms": "B6–O9", "group": "OH", "length_ang": 1.395, "bond_order": 0.91, "charge": -0.74, "hydrogen_bonds_accepted": 1, "angle_from_the_leaving_atom": 101}], "other_changing_bonds": [{"atoms": "O5–H26", "length_ang": 1.024, "bond_order": 0.64}, {"atoms": "O13–H26", "length_ang": 1.535, "bond_order": 0.18}]}, "the products' complex"], "barrier_at_25_C_kJ_per_mol": {"ωB97M-V": 58.3, "PBE0-D3(BJ)": 54.2, "r²SCAN-D4": 51.7, "LC-ωPBE-D3(BJ)": 62.4, "ωB97M-V in C-PCM": 61.2}}, "a_third_path": {"mechanism": "associative: the centre takes a new group, and the bond breaks afterwards", "points": ["the reactants' complex", "saddle 1", "intermediate 1", {"point": "saddle 5", "what": "Between the two ends of its descents, B6–O5 breaks, H22 moves from O9 to O17 and H25 moves from O12 to O5.", "unstable_mode_per_cm": "182i", "that_mode_mostly_changes": ["O5–B6"], "free_energy_at_25_C_kJ_per_mol": {"ωB97M-V": 49.1, "PBE0-D3(BJ)": 43.8, "r²SCAN-D4": 38.8, "LC-ωPBE-D3(BJ)": 49.2, "ωB97M-V in C-PCM": 59.9}, "energy_without_thermal_terms_by_ωB97M-V_kJ_per_mol": -25.3, "centre": "B6", "centre's_charge": 0.99, "centre's_neighbours": [{"atoms": "B6–O5", "group": "OH(Si), which leaves", "length_ang": 1.908, "bond_order": 0.32, "charge": -0.83, "hydrogen_bonds_accepted": 0}, {"atoms": "B6–O7", "group": "OH", "length_ang": 1.379, "bond_order": 0.97, "charge": -0.78, "hydrogen_bonds_accepted": 0, "angle_from_the_leaving_atom": 101}, {"atoms": "B6–F8", "group": "F", "length_ang": 1.379, "bond_order": 0.78, "charge": -0.48, "hydrogen_bonds_accepted": 0, "angle_from_the_leaving_atom": 99}, {"atoms": "B6–O9", "group": "OH", "length_ang": 1.406, "bond_order": 0.87, "charge": -0.74, "hydrogen_bonds_accepted": 1, "angle_from_the_leaving_atom": 103}], "other_changing_bonds": [{"atoms": "O5–H25", "length_ang": 1.027, "bond_order": 0.64}, {"atoms": "O9–H22", "length_ang": 1.521, "bond_order": 0.18}, {"atoms": "O12–H25", "length_ang": 1.525, "bond_order": 0.18}, {"atoms": "O17–H22", "length_ang": 1.031, "bond_order": 0.64}]}, "the products' complex"], "barrier_at_25_C_kJ_per_mol": {"ωB97M-V": 58.7, "PBE0-D3(BJ)": 56.1, "r²SCAN-D4": 54.2, "LC-ωPBE-D3(BJ)": 62.4, "ωB97M-V in C-PCM": 66.8}}, "other_minima": [{"point": "intermediate 4", "what": "an adduct", "molecules": "BSiH₇PO₉F + 4 H₂O", "free_energy_at_25_C_kJ_per_mol": {"ωB97M-V": -9.6, "PBE0-D3(BJ)": -12.3, "r²SCAN-D4": -15.4, "LC-ωPBE-D3(BJ)": -13.2, "ωB97M-V in C-PCM": -7.0}, "energy_without_thermal_terms_by_ωB97M-V_kJ_per_mol": -82.9, "centre": "B6", "centre's_charge": 0.95, "centre's_neighbours": [{"atoms": "B6–O5", "group": "O(Si), which leaves", "length_ang": 1.425, "bond_order": 0.84, "charge": -0.9, "hydrogen_bonds_accepted": 0}, {"atoms": "B6–O7", "group": "OH₂", "length_ang": 1.521, "bond_order": 0.64, "charge": -0.62, "hydrogen_bonds_accepted": 0, "angle_from_the_leaving_atom": 109}, {"atoms": "B6–F8", "group": "F", "length_ang": 1.404, "bond_order": 0.74, "charge": -0.5, "hydrogen_bonds_accepted": 0, "angle_from_the_leaving_atom": 112}, {"atoms": "B6–O13", "group": "O(P)", "length_ang": 1.479, "bond_order": 0.72, "charge": -0.87, "hydrogen_bonds_accepted": 0, "angle_from_the_leaving_atom": 110}]}], "ways_into_side_wells": [{"from": "the reactants' complex", "to": "an adduct", "point": "saddle 6", "what": "Between the two ends of its descents, B6–O13 forms.", "unstable_mode_per_cm": "220i", "that_mode_mostly_changes": ["B6–O13"], "free_energy_at_25_C_kJ_per_mol": {"ωB97M-V": 23.3, "PBE0-D3(BJ)": 20.8, "r²SCAN-D4": 17.6, "LC-ωPBE-D3(BJ)": 24.9, "ωB97M-V in C-PCM": 21.3}, "energy_without_thermal_terms_by_ωB97M-V_kJ_per_mol": -43.0, "centre": "B6", "centre's_charge": 0.98, "centre's_neighbours": [{"atoms": "B6–O5", "group": "O(Si), which leaves", "length_ang": 1.385, "bond_order": 0.91, "charge": -0.88, "hydrogen_bonds_accepted": 0}, {"atoms": "B6–O7", "group": "OH", "length_ang": 1.384, "bond_order": 0.94, "charge": -0.74, "hydrogen_bonds_accepted": 1, "angle_from_the_leaving_atom": 118}, {"atoms": "B6–F8", "group": "F", "length_ang": 1.373, "bond_order": 0.8, "charge": -0.47, "hydrogen_bonds_accepted": 0, "angle_from_the_leaving_atom": 116}, {"atoms": "B6–O13", "group": "O(P)", "length_ang": 1.996, "bond_order": 0.29, "charge": -0.95, "hydrogen_bonds_accepted": 1, "angle_from_the_leaving_atom": 99}]}, {"from": "an adduct", "to": "intermediate 4", "point": "saddle 7", "what": "Between the two ends of its descents, H21 moves from O17 to O7.", "unstable_mode_per_cm": "415i", "that_mode_mostly_changes": ["O7–H21", "O17–H21"], "free_energy_at_25_C_kJ_per_mol": {"ωB97M-V": 4.8, "PBE0-D3(BJ)": 3.4, "r²SCAN-D4": -2.8, "LC-ωPBE-D3(BJ)": 1.0, "ωB97M-V in C-PCM": 8.8}, "energy_without_thermal_terms_by_ωB97M-V_kJ_per_mol": -63.6, "centre": "B6", "centre's_charge": 0.94, "centre's_neighbours": [{"atoms": "B6–O5", "group": "O(Si), which leaves", "length_ang": 1.442, "bond_order": 0.81, "charge": -0.9, "hydrogen_bonds_accepted": 0}, {"atoms": "B6–O7", "group": "OH", "length_ang": 1.475, "bond_order": 0.72, "charge": -0.7, "hydrogen_bonds_accepted": 1, "angle_from_the_leaving_atom": 110}, {"atoms": "B6–F8", "group": "F", "length_ang": 1.411, "bond_order": 0.74, "charge": -0.5, "hydrogen_bonds_accepted": 0, "angle_from_the_leaving_atom": 111}, {"atoms": "B6–O13", "group": "O(P)", "length_ang": 1.499, "bond_order": 0.68, "charge": -0.89, "hydrogen_bonds_accepted": 0, "angle_from_the_leaving_atom": 109}], "other_changing_bonds": [{"atoms": "O7–H21", "length_ang": 1.286, "bond_order": 0.34}, {"atoms": "O17–H21", "length_ang": 1.151, "bond_order": 0.48}]}], "net_reaction": {"about": "That bond's reaction with the neutral reagent, between separate molecules in the continuum with no explicit water, each at 1 mol/L but for water, which is pure. Against eight measured equilibria, ωB97M-V's net reactions are 28 kJ/mol (109%) too favourable for the four in which HF replaces a borate's OH, and 6 (47%) off on average for the rest.", "smiles": "O + OB(F)O[Si](O)(O)O >> OB(O)F + O[Si](O)(O)O", "free_energy_at_25_C_kJ_per_mol": {"ωB97M-V": -10.8, "PBE0-D3(BJ)": -11.1, "r²SCAN-D4": -11.1, "LC-ωPBE-D3(BJ)": -11.0, "CCSD(T)": -9.3, "ωB97M-V in C-PCM": -7.7}, "energy_without_thermal_terms_by_ωB97M-V_kJ_per_mol": 4.3}, "other_saddles_or_held_points": {"about": "These are the structures' own B3LYP-D4 energies, with no thermal terms, above the reactants' complex. None is on the paths above.", "list": [{"between": ["intermediate 3", "an adduct"], "is_a_saddle": true, "energy_kJ_per_mol": 31.7, "changing_bonds_ang": ["O–H 1.22", "O–H 1.19"]}, {"between": ["the products' complex", "an adduct"], "is_a_saddle": true, "energy_kJ_per_mol": 42.2, "changing_bonds_ang": ["O–B 1.65", "O–H 1.22", "O–H 1.20"]}, {"between": ["intermediate 1", "an adduct"], "is_a_saddle": true, "energy_kJ_per_mol": 66.2, "changing_bonds_ang": ["O–H 2.68"]}]}, "starts_in_the_search": 9856, "doubts": ["Some of these results are doubtful; see the notes after them."], "series": ["B–OSi(OH)₃, with OH or F on the centre, in which what changes is the number of F groups on the centre", "B(OH)F–OSi(OH)₃ with each etchant"], "structures_ang": {"the separate cluster": ["O 2.214 0.221 0.915", "B 1.408 1.236 0.529", "F 1.891 2.487 0.670", "O 0.155 1.106 0.010", "Si -0.837 -0.156 -0.343", "O -2.262 -0.012 0.423", "O 0.053 -1.451 0.114", "O -1.266 -0.151 -1.909", "H 1.799 -0.653 0.785", "H -2.289 -0.008 1.391", "H -0.277 -2.356 0.008", "H -0.589 -0.264 -2.593"], "the reactants' complex": ["O 0.803 1.424 -0.876", "Si -0.508 2.241 -0.345", "O -1.849 1.343 -0.549", "O -0.639 3.617 -1.201", "O -0.282 2.622 1.239", "B -0.109 2.039 2.452", "O -0.229 0.728 2.754", "F 0.232 2.860 3.474", "O -2.715 -2.916 -2.069", "O 0.464 -1.140 -1.250", "P -0.124 -1.826 0.051", "O 1.063 -2.361 0.916", "O -0.786 -3.140 -0.437", "O -1.022 -0.879 0.787", "O 2.956 1.470 0.574", "O 2.265 -0.550 2.355", "O -1.427 -0.958 -3.424", "H 1.667 1.480 -0.349", "H -1.793 0.458 -0.116", "H -1.384 4.216 -1.040", "H -0.533 0.127 2.019", "H -3.517 -2.565 -1.652", "H -2.373 -2.188 -2.652", "H 0.640 -0.149 -1.148", "H 1.556 -1.676 1.479", "H -1.600 -3.051 -1.075", "H 2.831 0.733 1.215", "H 3.764 1.255 0.083", "H 2.866 -0.869 3.047", "H 1.520 -0.112 2.816", "H -0.674 -0.989 -2.801", "H -1.062 -1.242 -4.276"], "saddle 1": ["O -0.679 1.503 -2.399", "Si -1.474 1.984 -1.047", "O -2.617 0.899 -0.605", "O -2.294 3.343 -1.411", "O -0.423 2.255 0.156", "B 0.462 1.818 1.126", "O 0.149 0.805 2.013", "F 1.298 2.780 1.637", "O -3.089 -1.369 -2.327", "O 0.367 -1.035 -1.091", "P -0.539 -1.893 -0.125", "O 0.373 -2.879 0.677", "O -1.349 -2.820 -1.077", "O -1.384 -1.031 0.763", "O 1.778 0.901 -0.037", "O 1.641 -1.503 2.519", "O 3.752 -0.153 1.355", "H -0.255 0.629 -2.363", "H -2.295 0.186 0.006", "H -1.824 4.098 -1.793", "H -0.521 0.179 1.647", "H -3.030 -0.502 -1.870", "H -2.830 -1.191 -3.245", "H 0.971 -0.348 -0.664", "H 0.878 -2.428 1.434", "H -2.052 -2.304 -1.619", "H 2.117 1.484 -0.735", "H 2.580 0.545 0.460", "H 1.597 -1.821 3.435", "H 1.164 -0.639 2.505", "H 4.346 -0.704 0.822", "H 3.183 -0.785 1.851"], "intermediate 1": ["O 1.766 1.652 0.771", "Si 0.253 2.268 0.694", "O -0.226 2.335 -0.893", "O 0.259 3.744 1.395", "O -0.874 1.395 1.412", "B -1.204 0.302 2.268", "O -2.518 -0.195 1.911", "F -1.106 0.631 3.636", "O 0.049 -2.626 -4.185", "O -1.762 -2.159 -2.408", "P -1.424 -1.082 -1.336", "O -2.747 -0.982 -0.516", "O -1.223 0.239 -2.168", "O -0.231 -1.387 -0.479", "O 2.200 -0.265 -1.008", "O 2.157 -0.145 2.851", "O -0.203 -0.869 2.081", "H 2.000 0.950 0.093", "H 0.303 2.859 -1.516", "H 0.944 4.381 1.143", "H -2.817 -0.900 2.505", "H 0.078 -1.929 -4.862", "H 0.930 -2.611 -3.777", "H -1.043 -2.330 -3.113", "H -2.663 -0.668 0.461", "H -0.845 1.028 -1.675", "H 1.357 -0.765 -0.877", "H 2.905 -0.878 -0.748", "H 2.870 -0.765 2.633", "H 2.231 0.583 2.192", "H 0.743 -0.666 2.404", "H -0.160 -1.146 1.111"], "saddle 2": ["O 2.841 0.589 -0.218", "Si 1.667 1.670 -0.559", "O 2.335 2.621 -1.706", "O 1.259 2.581 0.735", "O 0.286 0.932 -1.060", "B -0.004 0.078 -2.210", "O 0.931 -1.108 -2.154", "F 0.276 0.765 -3.421", "O -1.362 -0.417 -2.186", "O -2.061 -0.755 2.014", "P -1.552 0.713 1.946", "O -2.615 1.449 2.856", "O -1.789 1.266 0.498", "O -0.144 0.909 2.405", "O 1.777 -0.936 1.813", "O -1.909 -2.070 -0.163", "O 0.776 -2.459 -0.148", "H 2.634 -0.023 0.525", "H 1.771 3.259 -2.167", "H 0.774 2.109 1.452", "H 0.839 -1.696 -2.923", "H -1.800 -1.458 -0.948", "H -2.009 0.300 -2.265", "H -2.038 -1.293 1.136", "H -2.384 2.362 3.103", "H -1.009 1.146 -0.137", "H 1.079 -0.331 2.165", "H 2.233 -1.315 2.580", "H -2.623 -2.691 -0.375", "H -0.202 -2.503 -0.016", "H 0.883 -1.747 -1.198", "H 1.140 -1.945 0.626"], "intermediate 2": ["O 2.874 0.626 -0.224", "Si 1.682 1.698 -0.540", "O 2.339 2.674 -1.675", "O 1.292 2.587 0.777", "O 0.302 0.968 -1.038", "B 0.019 0.112 -2.211", "O 0.972 -1.008 -2.211", "F 0.193 0.885 -3.406", "O -1.344 -0.405 -2.152", "O -2.106 -0.709 2.012", "P -1.528 0.741 1.955", "O -2.455 1.592 2.906", "O -1.749 1.298 0.509", "O -0.118 0.871 2.422", "O 1.771 -0.960 1.777", "O -1.774 -2.061 -0.150", "O 0.813 -2.405 -0.140", "H 2.678 -0.004 0.504", "H 1.763 3.307 -2.128", "H 0.816 2.104 1.491", "H 0.856 -1.574 -2.989", "H -1.709 -1.439 -0.942", "H -2.002 0.302 -2.220", "H -2.014 -1.266 1.160", "H -3.413 1.525 2.743", "H -0.967 1.171 -0.133", "H 1.071 -0.359 2.140", "H 2.201 -1.387 2.534", "H -2.412 -2.756 -0.375", "H -0.190 -2.425 -0.033", "H 0.948 -1.826 -1.013", "H 1.190 -1.880 0.648"], "saddle 3": ["O 1.393 2.533 0.755", "Si 1.571 1.936 -0.739", "O 2.803 0.884 -0.924", "O 1.783 3.258 -1.672", "O 0.193 1.077 -1.139", "B 0.143 -0.075 -2.220", "O 1.188 -1.020 -1.968", "F 0.417 0.591 -3.444", "O -1.174 -0.651 -2.183", "O -2.208 -0.559 1.973", "P -1.569 0.864 1.771", "O -2.414 1.810 2.727", "O -1.719 1.303 0.324", "O -0.151 0.926 2.295", "O 1.529 -0.919 2.098", "O -1.863 -2.118 -0.070", "O 0.730 -2.558 0.365", "H 0.890 1.995 1.416", "H 2.493 0.023 -1.301", "H 2.127 3.139 -2.570", "H 1.010 -1.606 -1.206", "H -1.684 -1.583 -0.896", "H -1.864 -0.010 -2.408", "H -2.119 -1.182 1.177", "H -3.359 1.880 2.504", "H -0.722 1.175 -0.473", "H 1.202 -1.616 1.388", "H 2.348 -0.514 1.758", "H -2.536 -2.779 -0.294", "H 0.809 -0.161 2.185", "H 1.017 -3.476 0.488", "H -0.261 -2.567 0.284"], "intermediate 3": ["O 0.167 1.425 2.781", "Si 0.220 -0.165 2.453", "O -0.234 -1.028 3.749", "O 1.662 -0.683 1.918", "O -0.950 -0.433 1.276", "B -1.366 -1.789 0.585", "O -2.287 -1.489 -0.467", "F -1.933 -2.561 1.622", "O -1.681 1.616 0.108", "O 0.841 0.801 -2.623", "P 1.843 -0.014 -1.742", "O 3.198 0.004 -2.557", "O 2.101 0.585 -0.400", "O 1.380 -1.499 -1.707", "O -0.204 -2.435 0.022", "O -1.656 0.329 -2.311", "O 0.760 2.771 0.496", "H 0.435 2.051 2.063", "H 0.408 -1.232 4.446", "H 1.951 -0.287 1.054", "H -3.126 -1.144 -0.128", "H -1.305 0.465 0.749", "H -1.790 1.365 -0.837", "H -0.154 0.584 -2.517", "H 3.147 -0.314 -3.476", "H 1.359 2.110 0.070", "H 0.332 -2.903 0.679", "H 0.715 -1.817 -0.979", "H -1.881 -0.455 -1.737", "H -2.224 0.287 -3.096", "H -0.890 2.208 0.134", "H 1.161 3.644 0.371"], "held point 1": ["O -0.486 2.256 2.470", "Si 0.349 0.895 2.783", "O 0.212 0.524 4.363", "O 1.948 1.005 2.517", "O -0.293 -0.318 1.837", "B 0.334 -2.111 1.496", "O 0.924 -1.992 0.238", "F -0.910 -2.708 1.549", "O 2.369 0.241 -0.050", "O -1.361 0.491 -0.492", "P -0.728 1.792 -1.136", "O -1.505 2.113 -2.460", "O -0.816 2.900 -0.155", "O 0.709 1.427 -1.636", "O 1.213 -2.324 2.543", "O -0.972 -1.634 -1.895", "O -1.159 0.058 -4.112", "H -0.610 2.548 1.531", "H -0.665 0.525 4.773", "H 2.249 0.785 1.601", "H 0.288 -1.952 -0.504", "H -0.804 -0.022 1.042", "H 1.960 -0.664 0.022", "H -1.268 -0.370 -1.035", "H -1.420 1.393 -3.160", "H -0.377 0.161 -4.680", "H 0.767 -2.510 3.381", "H 1.364 0.992 -0.986", "H -1.701 -2.273 -1.904", "H -0.971 -1.211 -2.786", "H 3.253 0.121 -0.432", "H -1.891 -0.135 -4.722"], "the products' complex": ["O 3.920 2.502 0.381", "Si 2.683 1.535 -0.069", "O 2.505 0.263 0.972", "O 3.135 1.002 -1.543", "O 1.302 2.397 -0.063", "B -0.009 -0.562 -2.448", "O 1.279 -0.950 -2.309", "F -0.261 0.393 -3.370", "O -1.034 -1.081 -1.719", "O -0.688 -1.430 0.874", "P -0.798 -0.055 1.650", "O -1.974 -0.186 2.664", "O -0.920 1.091 0.697", "O 0.446 0.024 2.596", "O -4.220 -0.259 1.400", "O -3.028 0.550 -0.993", "O 1.934 -2.180 -0.013", "H 3.797 3.099 1.134", "H 2.476 -0.658 0.600", "H 2.546 0.347 -1.975", "H 1.468 -1.551 -1.541", "H -2.319 0.971 -0.451", "H -1.868 -0.541 -1.716", "H -0.824 -1.354 -0.117", "H -2.897 -0.240 2.215", "H 0.457 1.939 0.187", "H 1.305 0.144 2.082", "H -3.948 -0.019 0.482", "H -3.419 1.258 -1.527", "H -4.588 -1.155 1.336", "H 2.432 -3.006 0.085", "H 1.110 -2.287 0.499"], "saddle 4": ["O 1.293 2.636 0.991", "Si 1.483 2.012 -0.494", "O 2.547 0.749 -0.394", "O 1.976 3.149 -1.546", "O 0.070 1.413 -1.094", "B -0.003 0.016 -2.441", "O 1.068 -0.803 -2.127", "F 0.220 0.835 -3.526", "O -1.300 -0.460 -2.250", "O -2.031 -0.839 2.094", "P -1.469 0.638 1.988", "O -2.221 1.405 3.170", "O -1.797 1.231 0.645", "O -0.005 0.683 2.386", "O 1.737 -0.934 1.571", "O -1.961 -2.118 -0.194", "O 0.668 -2.612 -0.034", "H 0.864 2.032 1.650", "H 2.390 0.091 -1.109", "H 2.889 3.473 -1.519", "H 0.881 -1.496 -1.456", "H -1.831 -1.514 -0.968", "H -1.986 0.149 -2.564", "H -2.054 -1.335 1.217", "H -3.180 1.505 3.042", "H -0.707 1.326 -0.432", "H 2.209 -0.340 0.920", "H 0.976 -0.336 1.966", "H -2.667 -2.738 -0.432", "H 1.295 -1.661 0.992", "H 0.966 -3.534 -0.034", "H -0.324 -2.624 -0.019"], "saddle 5": ["O 1.372 2.012 -2.118", "Si -0.054 1.291 -1.862", "O -0.914 1.323 -3.249", "O -0.990 2.034 -0.732", "O 0.180 -0.233 -1.296", "B 1.724 -1.171 -0.683", "O 1.217 -2.442 -0.510", "F 2.530 -1.018 -1.792", "O 2.103 -0.427 0.448", "O -3.059 -3.351 0.688", "P -2.116 -2.065 0.672", "O -1.936 -1.541 -0.727", "O -2.945 -1.028 1.555", "O -0.847 -2.467 1.395", "O -1.451 1.198 1.813", "O 3.229 1.996 -0.145", "O 0.440 -0.505 2.372", "H 2.060 2.053 -1.408", "H -0.499 1.027 -4.073", "H -1.350 2.915 -0.919", "H 0.573 -2.523 0.227", "H 1.158 -0.400 1.641", "H 2.554 0.430 0.260", "H -3.853 -3.278 0.130", "H -0.660 -0.777 -1.067", "H -2.481 -0.152 1.668", "H -1.293 1.573 0.910", "H -1.704 1.937 2.387", "H 3.162 2.690 0.531", "H 4.159 1.994 -0.424", "H -0.221 0.251 2.237", "H -0.082 -1.346 2.071"], "intermediate 4": ["O -0.577 1.432 -3.502", "Si -0.317 1.139 -1.915", "O -1.033 2.258 -0.936", "O 1.308 1.203 -1.767", "O -0.969 -0.283 -1.520", "B -0.923 -1.099 -0.352", "O -2.299 -1.102 0.295", "F -0.631 -2.440 -0.646", "O -3.100 1.329 0.620", "O 2.109 -2.008 0.741", "P 1.077 -1.189 1.593", "O 1.816 0.047 2.233", "O 0.045 -0.548 0.621", "O 0.509 -2.043 2.669", "O -2.172 -2.321 2.550", "O 2.417 2.022 0.560", "O 2.653 -1.201 -1.645", "H -1.458 1.262 -3.869", "H -2.433 1.802 0.068", "H 1.696 1.550 -0.923", "H 2.211 -0.329 -1.781", "H -3.956 1.502 0.198", "H -2.312 -1.600 1.193", "H 2.340 -1.654 -0.190", "H 2.074 0.782 1.603", "H -2.667 -0.159 0.443", "H -1.186 -2.295 2.673", "H -2.401 -3.260 2.474", "H -0.845 3.201 -1.061", "H 3.371 2.177 0.465", "H 2.054 2.861 0.890", "H 3.598 -1.035 -1.782"], "saddle 6": ["O -1.233 1.589 -3.744", "Si -0.863 1.132 -2.224", "O -0.994 2.439 -1.259", "O 0.674 0.549 -2.310", "O -1.821 -0.083 -1.719", "B -1.885 -0.997 -0.681", "O -2.445 -0.593 0.518", "F -2.064 -2.309 -1.046", "O -1.225 1.638 1.343", "O 0.885 0.182 1.742", "P 0.867 -1.198 0.998", "O 0.374 -2.318 1.976", "O 0.063 -1.145 -0.272", "O 2.354 -1.580 0.792", "O -2.213 -2.589 2.391", "O 2.836 2.024 -1.428", "O 4.026 0.183 0.127", "H -1.957 2.218 -3.881", "H -1.068 2.283 -0.286", "H 0.782 -0.195 -1.675", "H 4.352 0.644 0.915", "H -1.587 2.162 2.074", "H -2.486 -1.309 1.192", "H 0.077 0.785 1.619", "H -0.618 -2.414 2.123", "H -1.852 0.887 1.177", "H -2.565 -3.466 2.166", "H -2.492 -2.420 3.306", "H 3.384 2.281 -2.185", "H 3.611 0.888 -0.444", "H 2.060 1.558 -1.818", "H 3.021 -0.827 0.513"], "saddle 7": ["O -1.471 1.821 0.307", "Si -0.925 1.970 -1.251", "O -1.618 0.841 -2.233", "O -1.322 3.484 -1.697", "O 0.658 1.710 -1.257", "B 1.427 0.536 -0.923", "O 2.279 0.806 0.251", "F 2.225 0.132 -2.014", "O 3.303 -1.749 0.468", "O -0.469 -1.620 -2.593", "P 0.160 -1.934 -1.169", "O -0.978 -2.525 -0.258", "O 0.494 -0.567 -0.525", "O 1.288 -2.889 -1.303", "O -0.114 -0.834 3.068", "O -2.179 -0.742 1.224", "O 0.735 1.400 2.037", "H -2.171 2.418 0.618", "H -2.575 0.866 -2.386", "H -1.217 3.764 -2.619", "H 1.507 1.125 1.230", "H 2.670 -2.231 -0.107", "H 2.741 -0.040 0.482", "H -0.974 -0.764 -2.592", "H -1.507 -1.846 0.272", "H 3.244 -2.192 1.328", "H -0.910 -0.936 2.496", "H 0.466 -1.573 2.829", "H -2.022 0.169 0.889", "H -3.131 -0.814 1.395", "H -0.072 1.688 1.547", "H 0.461 0.528 2.487"]}, "notes_on_the_results": {"doubts": ["The highest point of the climb is held point 1, and no saddle, so the barrier is only a rough one."]}, "run_times": ["search by a learned potential (OrbMol-v2) plus a model of solvation (32 atoms): 985 s on 32 vCPUs (AMD EPYC).", "convergence of saddles, with the descents to their ends, by B3LYP-D4 in C-PCM water, in PySCF, 18 runs (32 atoms): 129 to 2,915 s each on 16 vCPUs (AMD EPYC, Intel Xeon).", "relaxation of the lowest candidates by B3LYP-D4 in C-PCM water, in PySCF, 6 runs (32 atoms): 471 to 1,042 s each on 16 vCPUs (AMD EPYC, Intel Xeon).", "vibrations by B3LYP-D4 in C-PCM water, in PySCF, 16 runs (32 atoms): 975 to 1,522 s each on 32 vCPUs (AMD EPYC, Intel Xeon).", "def2-TZVPD single points in PySCF, in four functionals in SMD water, and in ωB97M-V also in C-PCM and a vacuum, 21 runs (32 atoms): 1,092 to 1,589 s each on 8 vCPUs (AMD EPYC, Intel Xeon).", "search by a learned potential (OrbMol-v2) plus a model of solvation, 4 runs (12 to 32 atoms): 67 to 1,109 s each on 16 vCPUs (AMD EPYC, Intel Xeon).", "relaxed scan of a bond by B3LYP-D4 in C-PCM water, in PySCF (32 atoms): 427 s on 16 vCPUs (AMD EPYC).", "relaxation of the lowest candidates by B3LYP-D4 in C-PCM water, in PySCF, 4 runs (3 to 12 atoms): 17 to 188 s each on 4 vCPUs (AMD EPYC).", "vibrations by B3LYP-D4 in C-PCM water, in PySCF, 4 runs (3 to 12 atoms): 7 to 260 s each on 4 vCPUs (AMD EPYC).", "relaxation of the lowest candidates by B3LYP-D4 in C-PCM water, in PySCF, 2 runs (20 atoms): 146 to 182 s each on 8 vCPUs (AMD EPYC).", "vibrations by B3LYP-D4 in C-PCM water, in PySCF, 2 runs (20 atoms): 343 to 352 s each on 16 vCPUs (AMD EPYC, Intel Xeon).", "def2-TZVPD single points in PySCF, in four functionals in SMD water, and in ωB97M-V also in C-PCM and a vacuum, 6 runs (3 to 20 atoms): 18 to 464 s each on 4 vCPUs (AMD EPYC, Intel Xeon).", "search by a learned potential (OrbMol-v2) plus a model of solvation, 3 runs (3 to 9 atoms): 10 to 208 s each on 4 vCPUs (AMD EPYC)."]}